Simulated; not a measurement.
{"formula": "CsSCN", "space_group": "Pnma", "property": "lattice thermal conductivity", "of": {"temperature_K": 300}, "method": {"name": "the phonons' Boltzmann equation with three-phonon, four-phonon and isotope scattering, and wave-like tunnelling between branches, on forces from r²SCAN+rVV10", "program": "The DFT code, phono3py 4.13 and FourPhonon 1.3, with our own scripts for the force constants", "known_error": "In our tests near 300 K, some in PBEsol, crystals that were too anharmonic for this method or had imaginary modes came out at 0.3 to 4 times the measured value."}, "notes": ["The crystal is taken as perfectly ordered, and any mixing of its elements on one kind of site, as in a solid solution, would usually lower the conductivity, and greatly if their masses differ widely.", "Wavevectors q are in the reciprocal axes of the conventional cell.", "The remaining notes are on the crystal's structure and ground state.", "The gap in r²SCAN+rVV10 is typically 20 to 30% too narrow, by our tests."], "caution": "Some of these results are doubtful; see the notes after them.", "structure": {"cell": {"a": 7.885, "b": 6.186, "c": 8.346}, "sites": [["Cs", "4c", 0.1768, 0.25, 0.1094], ["C", "4c", 0.1697, 0.25, 0.5605], ["N", "4c", 0.2845, 0.25, 0.4698], ["S", "4c", 0.0153, 0.25, 0.6906]], "relaxed_in": "r²SCAN+rVV10", "starting_structure": "a calculated one from the Materials Project"}, "values": {"conductivity_W_per_m_K": null}, "ground_state": {"method": "r²SCAN+rVV10", "program": "dft", "energy_above_hull_meV_per_atom": 9, "magnetic_order": "none"}, "notes_on_the_results": {"notes": ["The conductivity isn't settled, since the calculation gives its phonons a mean width of 37.7% of their frequencies, counting none as over 100%, which is too wide for the method, whose limit is 8%. That width may be the method's error, since the crystal has stiff bonds, with phonons up to 2109 cm⁻¹, and where such bonds swing, as in a molecular ion, this method can overstate four-phonon scattering. Without four-phonon scattering, whose calculated rates are unsure once they are so high, the mean width would be 3.7%. The fitted force constants give no imaginary phonon.", "The solution itself came to 0.74 W/(m K), as a mean over directions. That and the figures below may be far off, and count as no values. In our tests, crystals that were too anharmonic mostly came out at 0.4 to 0.9 times their measured conductivities, but CuI at 4 times. The force constants were fitted to the forces in 86 randomly displaced supercells, with Born charges found by perturbation theory with r²SCAN.", "By direction, the solution came to 0.96 W/(m K) along a, 0.38 along b and 0.86 along c.", "The heat capacity is 1.28 MJ/(m³ K). In displacements as large as classical thermal motion's, the cubic forces are 20% of the harmonic ones. The strongest bonds set that figure, which says little of a loosely held atom. Over all the modes, most of which carry little heat, the phonons' widths are on average 37.7% of their frequencies, and would be 3.7% without four-phonon scattering. Four-phonon collisions make 53% of the scattering of those that carry the heat.", "Half of the heat is carried by phonons below 26 cm⁻¹, and nine tenths below 57, in a spectrum that reaches 2109 and whose widest gap runs from 794 to 2076. Half is carried by free paths of over 7.1 nm, in modes that hold 0.78% of the heat capacity. Half is carried by phonons that are faster than 1.4 km/s, and half by those that live longer than 3.9 ps. These medians follow whichever modes still carry the heat, so more scattering can raise them. Those figures are of the mean over directions. In the worst one, half of the heat is carried by modes that hold 1.0% of the heat capacity, and the carriers' velocities have a median component that way of 1.1 km/s, and their lifetimes a median of 2.4 ps. In the best, those are 0.26%, 1.2 km/s and 4.5 ps.", "By frequency, in steps of 10 cm⁻¹ from zero, the shares of the heat are 6, 29, 30, 12, 7, 8 and 5%, with 2% above 70. By branch, counted from the lowest at each wavevector, the first 6 carry 20, 28, 26, 5, 2 and 1%, and the other 42 together 19%.", "These are the 8 modes with the largest shares of the heat on this mesh of 441 wavevectors, each with its number of equivalent wavevectors, its frequency, speed and lifetime, and their joint share: branch 3 at q = (1/7, 0, 1/7), ×4, 26 cm⁻¹, 3.0 km/s, 13 ps, 6.6%; branch 3 at q = (0, 0, 1/7), ×2, 18 cm⁻¹, 3.2 km/s, 10 ps, 3.3%; branch 3 at q = (1/7, 1/9, 1/7), ×8, 28 cm⁻¹, 2.7 km/s, 4.4 ps, 3.2%; branch 3 at q = (1/7, 0, 0), ×2, 15 cm⁻¹, 2.4 km/s, 14 ps, 2.9%; branch 3 at q = (0, 1/9, 0), ×2, 18 cm⁻¹, 2.8 km/s, 10 ps, 2.8%; branch 2 at q = (1/7, 1/9, 1/7), ×8, 19 cm⁻¹, 2.0 km/s, 6.0 ps, 2.5%; branch 2 at q = (0, 1/9, 0), ×2, 8 cm⁻¹, 1.3 km/s, 43 ps, 2.3%; branch 2 at q = (1/7, 2/9, 1/7), ×8, 26 cm⁻¹, 1.9 km/s, 6.1 ps, 1.9%. The modes nearest Γ also stand for the longer waves that the mesh misses, so their shares, and those of the lowest frequencies, depend on the mesh. The four-phonon rates are sampled at random, so the lifetime and share of a mode that is scattered mostly that way can be far off.", "It would be 64% higher without four-phonon scattering, the same with one isotope of each element, and the same by relaxation times. Tunnelling between modes gives 65% of it, or 0.48 W/(m K), which is left out of the shares of the heat above. Our own correction for the longest sound waves, which phono3py's mesh samples poorly, gives 5% of the conductivity. In grains of 100 nm, whose walls scatter every phonon, it is 0.70 W/(m K), or 95% as much. That includes 0.48 W/(m K) of tunnelling, which was calculated again with the walls' scattering added to the modes' widths. Of the heat in those grains, tunnelling aside, half is carried below 26 cm⁻¹ and nine tenths below 57, and the lowest three branches carry 70%. With tunnelling, the conductivity within such a grain is 0.93 W/(m K) along a, 0.35 along b and 0.83 along c. Tunnelling isn't calculated again for the mean values without four-phonon scattering and with one isotope of each element, but is held at 0.48 W/(m K).", "By the fitted force constants, the lowest optical mode at Γ is 36 cm⁻¹, moving the atoms mostly along b, with 87% of its kinetic energy on Cs and 10% on N; and the lowest mode of the waves that double the cell, at q = (0, 0, 1/2), is 21 cm⁻¹, moving the atoms mostly along b, with 74% of its kinetic energy on Cs and 13% on S. Under 40 cm⁻¹ the fit can be off by tens of cm⁻¹, and can hide a weak instability. A mode can be low because its atoms are heavy, so these shares needn't show which atom is held most loosely.", "At 300 K its phonons are strongly damped. Heat then also shifts their frequencies, which is left out, and can change the value by a third or more. The widths and the four-phonon share may be too high, and the conductivity too low, since the crystal has stiff bonds, with phonons up to 2109 cm⁻¹, and where such bonds swing, as in a molecular ion, this method can overstate four-phonon scattering.", "A separate calculation of its harmonic spectrum, by frozen waves, found no imaginary mode at its own wavevectors."]}, "run_times": {"this_property": ["Drawing of randomly displaced supercells: 1 s on 4 vCPUs (AMD EPYC).", "r²SCAN+rVV10 single point, 90 runs: from 5 s (64 atoms, 2 k-points) to 24 s (80 atoms, 2×2×2 k-mesh) on 16 vCPUs (AMD EPYC), summing to 16 min.", "r²SCAN DFPT permittivity and Born charges with their ground state (16 atoms, 24 k-points, further k-points of its own for the field's response): 12 s on 16 vCPUs (AMD EPYC).", "phono3py and FourPhonon, phonon Boltzmann transport with three-phonon scattering and randomly sampled four-phonon processes, after a fit of force constants to given forces (16 atoms, 441 three-phonon q-points): 2.8 min on 16 vCPUs (Intel Xeon).", "Together these used 5.2 vCPU-hours."]}}